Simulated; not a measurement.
{"formula": "MnPdAu2", "space_group": "I-4m2", "property": "magnetocrystalline anisotropy and orbital moments", "method": {"name": "r²SCAN with spin–orbit coupling, in the projected form, by second variation, summed by tetrahedra", "program": "dft", "known_error": "On 20 ferromagnetic metals in our tests, given their measured structures and orders, it had the measured easy direction for 16 and the anisotropy constant within a factor of two for 10, but another order can reverse its sign. r²SCAN has no unique form for spins that can tilt. On 60 random magnets with small cells, in the DFT code but with smearing, older PAW data and coarser k-meshes, the spin–orbit part in its multicollinear form, which we trust less, differed from the projected form's by a median of 21%, and had the other sign for 6. In the projected form, second variation came within 10% of self-consistent runs for 56 of the 58 of those that had both."}, "notes": ["These values belong to the calculated collinear order, which may well not be the real one, and another order would have others.", "With so heavy an element, second variation can be a third off a self-consistent result.", "The anisotropy is for 0 K, and includes the dipolar energy. We haven't tested the orbital moments against measurements.", "An element's sites are numbered as they come in the structure.", "The remaining notes are on the crystal's structure and ground state.", "r²SCAN can give a metal moments that are too large, or that the real one lacks, and can choose the wrong order."], "caution": "The crystal's structure or ground state is in some doubt; see the notes after the results.", "structure": {"cell": {"a": 4.01, "c": 8.043}, "sites": [["Mn", "2a", 0, 0, 0], ["Pd", "2c", 0, 0.5, 0.25], ["Au", "2b", 0, 0, 0.5], ["Au", "2d", 0, 0.5, 0.75]], "relaxed_in": "r²SCAN", "starting_structure": "a calculated one from the Open Quantum Materials Database"}, "values": {"anisotropy_constant_MJ_per_m3": -1.29, "anisotropy_energy_meV_per_magnetic_atom": -0.52, "easy_plane_at_right_angles_to": "c", "direction_is_clear_of_the_k_point_error": true, "field_that_turns_it_out_of_the_plane_T": 4.0, "spin_magnetisation_T": 0.81, "orbital_moments_μB": {"spins along c": {"Mn": 0.009, "Pd": 0.008, "Au1": 0.017, "Au2": 0.021}, "spins along a": {"Mn": 0.007, "Pd": 0.008, "Au1": 0.014, "Au2": 0.021}}}, "ground_state": {"method": "r²SCAN", "program": "dft", "energy_above_hull_meV_per_atom": 0, "magnetic_order": "ferromagnetic", "kind_of_order_is_decided_in_this_method": false}, "notes_on_the_results": {"notes": ["Spin–orbit coupling is added to the collinear state by second variation. In r²SCAN the spin moments within atomic spheres are Mn 4.28, Pd 0.13, Au1 0.04, Au2 0.05 μB.", "The spins lie in the plane at right angles to c. Along c they cost 0.52 meV per magnetic atom more, so K = −1.29 MJ/m³, to within about 0.07 from the k-points and how they are summed.", "In meV per magnetic atom, the energy along a less that along c is made of −0.50 from spin–orbit coupling in second variation with smearing, −0.01 from removing the smearing and −0.01 from the dipolar fields between the atoms (without a sample's shape). Half the change in each element's spin–orbit energy is Mn +0.05, Pd −0.03, Au −0.49. That splits what two elements cause together equally between them, and would add up to the first part if second order were exact.", "Orbital moments are means over a site's atoms, projected on orthogonalised (Löwdin) atomic orbitals, in second variation, and positive where parallel to the atom's spin.", "As a magnet it has no easy axis, and so no magnetic hardness.", "The dipolar part is summed over the spin density of the run without spin–orbit coupling. It leaves out each atom's field on itself, taking an atom to be all the points that lie nearest to it.", "In its projected form, r²SCAN sees the spin density only along the direction that is being tested, so a tilt of the spins away from that direction has no exchange field.", "The finest k-mesh has 16,200 points. The directions' energies are summed on it by tetrahedra, which have no smearing but converge more slowly with the k-mesh. The density, the spin and orbital moments and the elements' shares have a Gaussian smearing of 0.1 eV. The PAW data and the cutoff, of 528 eV, are the defaults of the DFT code.", "The remaining notes are on the crystal's structure and ground state.", "The magnetic order is undecided, since the lowest states are too close to rank with confidence."]}, "run_times": {"this_property": ["r²SCAN single point (4 atoms, 600 k-points, spin-polarised): 14 s on 4 vCPUs (Intel Xeon).", "NumPy and SciPy, dipolar sum over the spin density: 2 s on 4 vCPUs (Intel Xeon).", "r²SCAN single point with force-theorem magnetic anisotropy, continued from the converged state, 2 runs (4 atoms, 600 k-points, spin-polarised): 99 s (4,800-point k-mesh for the non-self-consistent bands) and 3.9 min (16,200-point k-mesh for the non-self-consistent bands) on 4 vCPUs (Intel Xeon).", "Together these used 23 vCPU-minutes."]}}